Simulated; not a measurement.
{"formula": "LaY2GaC", "space_group": "P4/mmm", "property": "optical response and colour of a metal", "method": {"name": "r²SCAN", "program": "dft", "known_error": "In our tests on 21 metals, its reflectance near 633 nm missed the measured one by 4 percentage points in the median, but by 19 to 28 in copper, TiN and AuAl₂, and in an earlier test by 38 in VN."}, "notes": ["The spectrum is that of independent particles, without local fields or spin–orbit coupling. The free electrons' damping isn't calculated, but taken as 0.1 eV. The transitions between bands are smeared by 0.1 eV, and their lifetimes, which would smooth peaks and dips, are left out.", "A reflectance is a flat surface's at normal incidence, and the colour is that of its mirror reflection in daylight. They and ε are means over polarisations. The film is free-standing and has that mean ε, and the sunlight is AM1.5G. The sphere is far smaller than the wavelength, and a value for a range is a mean over photon energy. The dip is the lowest clear local minimum from 390 to 750 nm, and its place is only rough.", "r²SCAN misplaces the f levels of La, so the transitions from or to them are unreliable."], "caution": "Some of these results are doubtful; see the notes after them.", "structure": {"cell": {"a": 4.903, "c": 5.138}, "sites": [["La", "1a", 0, 0, 0], ["Y", "2e", 0, 0.5, 0.5], ["Ga", "1c", 0.5, 0.5, 0], ["C", "1b", 0, 0, 0.5]], "relaxed_in": "r²SCAN", "starting_structure": "a calculated one from the Alexandria database"}, "values": {"unscreened_plasma_energy_of_free_electrons_eV": null, "polarisation_of_plasmon_and_onset": "none, as they are those of the mean ε", "lowest_plasmon_eV": null, "interband_onset_eV": null, "reflectance_percent": {"450 nm": 51, "550 nm": 48, "633 nm": 49, "650 nm": 50}, "permittivity_at_633_nm": {"ε1": 4.3, "ε2": 19}, "dip_in_reflectance": {"wavelength_nm": 400, "reflectance_percent": 42}, "interband_ε2": {"0.5 eV": 25, "0.75 eV": 20, "1 eV": 17, "1.25 eV": 19, "1.5 eV": 22, "2 eV": 18, "3 eV": 9.9, "5 eV": 7.8}, "colour_CIELAB": {"L*": 75, "a*": 1, "b*": -2, "C*": 3}, "sunlight_absorbed_by_an_opaque_piece_percent": 51, "daylight_through_a_10_nm_film_percent": 26, "width_of_hyperbolic_range_eV": 0.0, "absorption_of_a_small_sphere_in_water_um2_per_um3": {"400 to 700 nm": 16, "700 to 1350 nm": 4.3}, "mean_interband_ε2_from_800_to_2500_nm": 20}, "ground_state": {"method": "r²SCAN", "program": "dft", "energy_above_hull_meV_per_atom": 73, "magnetic_order": "none"}, "notes_on_the_results": {"notes": ["In this method it is a semimetal, whose few free carriers depend on how the Fermi level is smeared. Their plasma energy comes out about 1.2 eV (1.1 across c and 1.4 along c), which is too rough to count as a value, and the plasmon gets none either.", "Up to 8 eV, the mean ε₂ of the transitions between bands has local peaks of 23 at 1.6 eV, 10 at 4.6 eV and 4.2 at 6.6 eV. It is already over 1 at 0.3 eV, the lowest energy that is looked at, so no onset is given.", "At 633 nm, depending on the polarisation, it reflects 47% across c and 54% along c, a contrast of 7 points.", "Between 0.5 and 5 eV, a small sphere of it in water absorbs with its most prominent peak at 2.99 eV, where its cross-section for each volume is 30 μm² per μm³ and ε is −1.5 + 9.9i for the polarisation that absorbs most. By 5 eV that cross-section has risen further, to 68. The sphere's plasmon needs ε₁ near −3.5 and a small ε₂.", "From 2.28 eV to 2.77 eV, ε₁ is negative for one polarisation and positive for another, and that is the widest of several such stretches. But to count as hyperbolic it has to be larger in size than ε₂ in both, and no such range is 0.05 eV wide. Within that stretch it comes nearest at 2.56 eV, where ε is 5.3 + 15i across c and −5.7 + 15i along c."]}, "run_times": {"this_property": ["r²SCAN single point with independent-particle optics (5 atoms, 490 k-points, 245-point k-mesh for the optics, 83 bands, k·p interpolation between the k-points): 38 s on 4 vCPUs (AMD EPYC)."]}}